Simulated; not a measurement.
{"formula": "Am2O2Br", "space_group": "C2/m", "property": "relaxed structure and formation energy", "method": {"name": "r²SCAN", "program": "dft", "known_error": "On compounds of Pa to Cm in our tests, with or without rVV10, it missed over 50 measured formation enthalpies by 0.07 to 0.08 eV per atom and 147 volumes by 2.2% on average."}, "notes": ["DFT took every step of the relaxation. No distortion of lower symmetry was looked for, except any that an order of spins or orbitals brings, so the crystal may be unstable against one.", "The values with spin–orbit coupling rest on a further run, with no atom moved and the spins started along c. All the others leave it out. With Pa to Cm we haven't tested the coupling's effect on the formation energy against measurement, and it can differ much between functionals and between programs.", "The hull is built from a list of measured and predicted phases of these elements, in the same method. Most of those were relaxed by a learned potential and then loosely by DFT, which in a few left the potential's cell as it was.", "In our tests the cohesive energies of Th to Cm missed by up to 1 eV per atom.", "The density takes Am's mass number as 243.", "The states at the Fermi level are averaged over about 0.1 eV.", "A label such as Am1 counts that element's sites, in the structure's order.", "Our list of phases has no other structure of this formula, so none was compared.", "Nearly all the compounds of Am from which the hull is built are copies of like elements' compounds, so a missing competing phase is likelier than usual.", "A partly filled 5f shell has several states in r²SCAN, and a calculation can end in one that is up to 0.1 eV per atom above the lowest, with another gap and another ranking of the magnetic orders. In our tests, r²SCAN's volumes for metals with moments on americium ran from 4 to 15% too large. In our tests against measurement, r²SCAN bound trivalent americium too weakly, by about 0.8 eV for each Am atom, and tetravalent by 0.4. So it can make americium divalent where it really isn't.", "The moments on americium are the spins alone, without the orbital moment. In trivalent americium, the usual kind, the orbital moment cancels the spin, so americium may really have no moment.", "Americium has no stable isotope, so this crystal is radioactive.", "DFT can miss strong correlation in the 5f bands of americium, so the real states at the Fermi level may be quite different.", "Without a U, r²SCAN can turn an insulating oxide or halide with moments into a metal.", "r²SCAN can give a metal moments that are too large, or that the real one lacks, and can choose the wrong order."], "caution": "Some of these results are doubtful; see the notes after them.", "structure": {"cell": {"a": 12.902, "b": 3.959, "c": 9.73, "beta": 122.3}, "sites": [["Am", "4i", 0.0378, 0, 0.3019], ["Am", "4i", 0.3378, 0, 0.9371], ["O", "4i", 0.1516, 0, 0.9293], ["O", "4i", 0.4561, 0, 0.8204], ["Br", "4i", 0.3298, 0, 0.3773]], "relaxed_in": "r²SCAN", "before_relaxation": {"source": "a guess, made by putting other elements into another crystal's structure, with its cell estimated from like compounds, by learned potentials and a fit to DFT's volumes", "space_group": "C2/m", "cell": {"a": 12.921, "b": 3.986, "c": 9.715, "beta": 123.17}, "sites": [["Am", "4i", 0.0473, 0, 0.3042], ["Am", "4i", 0.3405, 0, 0.9469], ["O", "4i", 0.1467, 0, 0.9227], ["O", "4i", 0.4485, 0, 0.8144], ["Br", "4i", 0.3294, 0, 0.3786]]}}, "values": {"formation_energy_eV_per_atom": -2.878, "energy_above_hull_meV_per_atom": 0, "cohesive_energy_eV_per_atom": 5.2, "band_gap_eV": 0.0, "states_at_fermi_level_per_eV_per_atom": 0.52, "unenhanced_sommerfeld_coefficient_mJ_per_K2_per_mol_of_atoms": 1.23, "density_g_per_cm3": 9.46, "volume_Å3_per_atom": 21.0, "magnetic_order": "ferromagnetic", "kind_of_order_is_decided_in_this_method": false, "net_moment_μB_per_formula_unit": 13.0, "formation_energy_with_spin_orbit_eV_per_atom": -2.896, "band_gap_with_spin_orbit_eV": 0.0, "states_at_fermi_level_with_spin_orbit_per_eV_per_atom": 0.92, "dimensions_of_bonding": 3, "is_polar": false, "nearest_neighbours_Å": {"Am–O": 2.27, "Am–Br": 3.3}, "neighbours": {"Am1": "3 O (1 at 2.27 and 2 at 2.33 Å), 5 Br (2 at 3.30, 1 at 3.43 and 2 at 3.71 Å) and 2 Am at 3.66 Å", "Am2": "5 O at 2.33 to 2.44 Å and 2 Br at 3.30 Å", "O1": "4 Am (1 at 2.27, 2 at 2.33 and 1 at 2.36 Å)", "O2": "4 Am (2 at 2.33, 1 at 2.34 and 1 at 2.44 Å)", "Br": "7 Am (4 at 3.30, 1 at 3.43 and 2 at 3.71 Å)"}, "lowest_mixture_of_other_formulas": [{"formula": "Am2O3", "space_group": "Ia-3", "share_of_atoms": 0.5, "formation_energy_eV_per_atom": -3.215}, {"formula": "Am4OBr6", "space_group": "P6_3mc", "share_of_atoms": 0.367, "formation_energy_eV_per_atom": -2.26, "structure_is_by_analogy": true}, {"formula": "AmO", "space_group": "P6_3mc", "share_of_atoms": 0.133, "formation_energy_eV_per_atom": -2.827, "structure_is_by_analogy": true}], "energy_above_that_mixture_meV_per_atom": -65}, "notes_on_the_results": {"notes": ["Through its 3 O and 5 Br, Am1 shares faces with 4 Am, edges with 9 Am, and corners with 8 Am. Through its 5 O and 2 Br, Am2 shares a face with 1 Am, edges with 10 Am, and corners with 4 Am.", "The formation energy is relative to distorted double hcp Am (antiferromagnetic in r²SCAN, unlike the real metal), O₂ molecules and solid Br₂.", "The relaxed crystal is itself among the listed phases, one built by analogy with a form of Eu₂O₂Br.", "The magnetic order is undecided, since the lowest states are too close to rank with confidence.", "Spin–orbit coupling's change in the states at the Fermi level is so large that it may come from a sharp peak in the density of states, and is then unreliable."]}, "run_times": {"relaxation_and_ground_state": ["r²SCAN single point, 10 runs (10 atoms, spin-polarised): from 57 s (108 k-points, light settings) to 1.7 min (120 k-points, light settings) on 4 vCPUs (Intel Xeon), summing to 12 min.", "r²SCAN single point, 25 runs (spin-polarised): from 17 s (10 atoms, 144 k-points, light settings) to 2.3 min (20 atoms, 225 k-points) on 16 vCPUs, summing to 19 min.", "r²SCAN relaxation (10 atoms, 200 k-points, spin-polarised, 9 steps): 2.5 min on 16 vCPUs (AMD EPYC).", "r²SCAN single point with band energies, 2 runs (10 atoms, 450 k-points, spin-polarised): 75 s (bands at 14 k-points) and 1.8 min (bands at 283 k-points) on 16 vCPUs.", "r²SCAN single point with density of states (10 atoms, 108 k-points, 864-point k-mesh for the density of states, spin-polarised): 59 s on 16 vCPUs (Intel Xeon).", "r²SCAN+SOC single point with density of states (10 atoms, 108 k-points, 864-point k-mesh for the density of states): 4.7 min on 16 vCPUs (AMD EPYC).", "Together these used 8.7 vCPU-hours."]}}